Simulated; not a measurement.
{"formula": "SrCrF4", "space_group": "I4/mcm", "property": "phonon spectrum", "method": {"name": "harmonic phonons by finite displacements in r²SCAN+U", "program": "The DFT code for the forces and phonopy 4.13 for the interpolation, with our own scripts for the force constants and sums", "known_error": "In our tests of r²SCAN on magnetic insulators, mostly with a U, the highest optical frequency at Γ, without any longitudinal shift, was typically 1% from the measured one and at worst 35% (17 crystals), and the entropy, which lacks the spins' part, up to 22% too low (4)."}, "notes": ["The force constants are from frozen waves at 4 distinct wavevectors, on a superlattice that is at least 11 Å across.", "The LO–TO splitting is from Born charges and ε∞ found by perturbation theory with PBEsol+U, on the crystal as relaxed in PBEsol+U, with a U of 2.8 eV on Cr, so the longitudinal modes and the highest frequency are less sure than the rest.", "The optical frequencies at Γ are without the shift of the longitudinal modes.", "The sums over the modes are given whether or not the crystal survives to each temperature, and leave out anharmonicity, thermal expansion and the spins' part.", "An instability between the calculated wavevectors could be missed, as could a weak one to a uniform strain.", "The Debye temperature is that of a Debye spectrum with the same mean frequency, and can lie far from the usual one, which rests on the sound waves.", "The dispersion's lines are in the reciprocal axes of the conventional cell, and run from Γ up to the wave that doubles the primitive cell. A point with * is interpolated, which is least sure for the lowest branches, and can make a real mode imaginary. At ζ = 0 the longitudinal modes have their shift for that direction.", "Wavevectors q are in the reciprocal axes of the conventional cell.", "The remaining notes are on the crystal's structure and ground state.", "In our tests on five chlorides and bromides, the gap in r²SCAN with a U was up to 1.5 eV too narrow. We have tested no fluoride, whose gap may be several eV too narrow.", "r²SCAN+U can choose the wrong magnetic order, or give one to a crystal that really has none."], "caution": "The crystal's structure or ground state is in some doubt; see the notes after the results.", "structure": {"cell": {"a": 5.688, "c": 10.876}, "sites": [["Sr", "4a", 0, 0, 0.25], ["Cr", "4d", 0, 0.5, 0], ["F", "16l", 0.176, 0.676, 0.126]], "relaxed_in": "r²SCAN+U (U = 1 eV on Cr)", "starting_structure": "a measured one from the Crystallography Open Database"}, "values": {"has_imaginary_modes": false, "highest_frequency_cm-1": 565, "optical_frequencies_at_gamma_cm-1": [86, 86, 108, 108, 112, 116, 152, 152, 166, 180, 180, 200, 214, 215, 216, 220, 234, 234, 235, 235, 256, 268, 282, 282, 317, 404, 404, 460, 467, 468, 468, 472, 475], "highest_longitudinal_frequency_at_gamma_cm-1": 562, "frequencies_at_zone_boundary_cm-1": {"q = (0, 0, 1)": [55, 55, 92, 92, 108, 108, 108, 111, 111, 124, 147, 165, 165, 168, 199, 201, 214, 229, 234, 244, 251, 251, 258, 258, 275, 275, 275, 314, 385, 385, 458, 475, 476, 484, 484, 565], "q = (1/2, 1/2, 0)": [64, 69, 80, 85, 101, 103, 105, 113, 119, 119, 141, 149, 180, 183, 213, 224, 236, 238, 244, 246, 249, 249, 252, 254, 261, 262, 283, 302, 380, 429, 463, 465, 466, 469, 484, 510], "q = (1/2, 0, 1/2)": [75, 75, 91, 91, 95, 95, 112, 112, 135, 135, 147, 147, 171, 171, 208, 208, 216, 216, 237, 237, 248, 248, 254, 254, 268, 268, 310, 310, 400, 400, 455, 455, 475, 475, 509, 509]}, "dispersion_cm-1": {"(ζ, 0, 0)": {"ζ = 0": [0, 0, 0, 86, 86, 108, 112, 116, 124, 152, 166, 167, 180, 180, 200, 214, 215, 216, 220, 234, 235, 235, 241, 256, 268, 282, 317, 336, 404, 404, 460, 467, 468, 472, 475, 522], "ζ = 1/2*": [67, 74, 89, 90, 98, 105, 107, 119, 132, 138, 143, 161, 162, 162, 210, 211, 213, 220, 237, 237, 243, 249, 252, 258, 260, 285, 292, 325, 392, 401, 447, 464, 472, 496, 498, 504], "ζ = 1": [55, 55, 92, 92, 108, 108, 108, 111, 111, 124, 147, 165, 165, 168, 199, 201, 214, 229, 234, 244, 251, 251, 258, 258, 275, 275, 275, 314, 385, 385, 458, 475, 476, 484, 484, 565]}, "(ζ, ζ, 0)": {"ζ = 0": [0, 0, 0, 86, 86, 108, 112, 116, 124, 152, 166, 167, 180, 180, 200, 214, 215, 216, 220, 234, 235, 235, 241, 256, 268, 282, 317, 336, 404, 404, 460, 467, 468, 472, 475, 522], "ζ = 1/4*": [50, 54, 84, 89, 92, 93, 109, 123, 129, 139, 139, 158, 167, 185, 201, 219, 220, 226, 231, 234, 242, 244, 249, 256, 261, 283, 302, 322, 390, 418, 464, 467, 468, 471, 474, 517], "ζ = 1/2": [64, 69, 80, 85, 101, 103, 105, 113, 119, 119, 141, 149, 180, 183, 213, 224, 236, 238, 244, 246, 249, 249, 252, 254, 261, 262, 283, 302, 380, 429, 463, 465, 466, 469, 484, 510]}, "(0, 0, ζ)": {"ζ = 0": [0, 0, 0, 86, 86, 108, 108, 112, 116, 152, 152, 180, 180, 184, 200, 214, 216, 220, 234, 234, 235, 235, 249, 256, 268, 282, 282, 317, 404, 404, 460, 468, 468, 472, 475, 562], "ζ = 1/2*": [40, 40, 87, 87, 87, 103, 103, 112, 119, 138, 138, 172, 172, 189, 200, 204, 215, 223, 239, 243, 243, 247, 247, 253, 271, 278, 278, 315, 393, 393, 458, 474, 477, 477, 477, 563], "ζ = 1": [55, 55, 92, 92, 108, 108, 108, 111, 111, 124, 147, 165, 165, 168, 199, 201, 214, 229, 234, 244, 251, 251, 258, 258, 275, 275, 275, 314, 385, 385, 458, 475, 476, 484, 484, 565]}}, "density_of_states": {"bin_width_cm-1": 40, "percent_of_modes": [0, 6, 17, 10, 6, 15, 18, 6, 0, 3, 2, 10, 6, 1, 0]}, "mean_frequency_cm-1": 244, "mean_frequency_by_element_cm-1": {"Sr": 150, "Cr": 237, "F": 270}, "debye_temperature_of_the_mean_frequency_K": 469, "widest_gap_cm-1": 44, "branch_groups": [{"branches": 28, "range_cm-1": [0, 336], "kinetic_energy_percent": {"F": 63, "Sr": 21, "Cr": 16}}, {"branches": 2, "range_cm-1": [380, 429], "kinetic_energy_percent": {"F": 98}}, {"branches": 6, "range_cm-1": [447, 565], "kinetic_energy_percent": {"F": 74, "Cr": 26}}], "zero_point_energy_meV_per_atom": 45.4, "vibrational_free_energy_meV_per_atom": {"50 K": 45, "100 K": 43, "200 K": 29, "298 K": 6, "600 K": -106, "1000 K": -312}, "vibrational_entropy_J_per_K_mol_atoms": {"50 K": 2.2, "100 K": 7.8, "200 K": 18.5, "298 K": 26.7, "600 K": 42.9, "1000 K": 55.3}, "isochoric_heat_capacity_J_per_K_mol_atoms": {"50 K": 4.8, "100 K": 11.7, "200 K": 19.0, "298 K": 21.8, "600 K": 24.1, "1000 K": 24.6}, "isochoric_specific_heat_at_298_K_J_per_g_K": 0.606, "mean_on_site_force_constant_N_per_m": {"Sr": 139, "Cr": 250, "F": 100}, "rms_displacement_along_one_axis_at_298_K_Å": {"Sr": 0.088, "Cr": 0.096, "F": 0.122}, "rms_displacement_along_one_axis_at_0_K_Å": {"Sr": 0.04, "Cr": 0.047, "F": 0.067}, "rms_displacement_by_axis_at_298_K_Å": {"Sr": {"c": 0.091, "perpendicular to c": 0.086}, "Cr": {"c": 0.083, "perpendicular to c": 0.103}, "F": {"c": 0.125, "perpendicular to c": 0.121}}}, "ground_state": {"method": "r²SCAN+U", "program": "dft", "energy_above_hull_meV_per_atom": 0, "magnetic_order": "ferromagnetic", "kind_of_order_is_decided_in_this_method": false}, "notes_on_the_results": {"notes": ["The zone's boundary is listed only where a wave doubles the cell. The softest mode there has 63% of its kinetic energy on F and 37% on Sr, and moves the atoms mostly perpendicular to c. F moves furthest.", "The forces are those of its calculated ferromagnetic order at 0 K.", "The remaining notes are on the crystal's structure and ground state.", "Learned potentials relaxed some other structures of this formula and put them higher, and DFT didn't calculate them, so one may still be lower.", "The lowest calculated mixture of competing phases rests on the fitted energy of Cr, with which that metal's compounds are usually off by 0.1 eV for each of its atoms, and seldom by over 0.3. Alloys and other metal-rich compounds of Cr are left out in r²SCAN+U, and one of them might lower the mixture.", "The magnetic order is undecided, since the lowest states are too close to rank with confidence.", "The gap depends on the order: in r²SCAN+U and on the same k-points, another state, with opposed spins and no net moment, has a gap that is 0.18 eV wider."]}, "run_times": {"this_property": ["r²SCAN+U single point (12 atoms, 128 k-points, spin-polarised): 25 s on 4 vCPUs (AMD EPYC).", "r²SCAN+U single point, 27 runs (spin-polarised): from 18 s (12 atoms, 128 k-points) to 61 s (24 atoms, 64 k-points) on 16 vCPUs (AMD EPYC), summing to 16 min.", "PBEsol+U single point, 5 runs (12 atoms, spin-polarised): from 7 s (75 k-points) to 15 s (245 k-points) on 4 vCPUs (AMD EPYC), summing to 46 s.", "PBEsol+U search for the lowest filling of the orbitals, 2 runs (12 atoms, 16 k-points, spin-polarised, light settings): 4 to 11 s each on 4 vCPUs (AMD EPYC).", "PBEsol+U relaxation (12 atoms, 75 k-points, spin-polarised, 5 steps): 17 s on 4 vCPUs (AMD EPYC).", "PBEsol+U single point with band energies, 2 runs (12 atoms, 245 k-points, spin-polarised): 17 s (bands at 8 k-points) and 23 s (bands at 40 k-points) on 4 vCPUs (AMD EPYC).", "PBEsol+U DFPT permittivity and Born charges with their ground state (12 atoms, 75 k-points, spin-polarised): 42 s on 16 vCPUs (AMD EPYC).", "phonopy, phonon spectrum and thermal properties from given force constants (12 atoms): 2 s on 4 vCPUs (AMD EPYC).", "phonopy, phonon density of states from given force constants (12 atoms): 2 s on 4 vCPUs (AMD EPYC).", "phonopy, phonon dispersion from given force constants (12 atoms): 1 s on 4 vCPUs (AMD EPYC).", "Together these used 4.7 vCPU-hours."]}}